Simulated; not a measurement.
{"formula": "Ba4PtO6", "space_group": "R-3c", "property": "surface energy and band edges", "of": {"face": "(0 1 -1 2)", "terminations": ["half a plane of Ba, with O at 0.81 Å beneath it as cut", "half a plane of Ba, with O at 0.81 Å beneath it as cut"]}, "method": {"name": "r²SCAN on a slab, with HSE06 for the band edges that are marked so", "program": "dft", "known_error": "In our tests on ten faces, ionisation energies were on average 0.4 eV off in HSE06 and 0.8 in r²SCAN, and up to 1.1 and 1.7 too low (MgO), and seven faces' affinities 0.3 and 0.4 eV off on average, and up to 0.9 and 1.2; the surface energy is untested."}, "notes": ["The cut leaves half of one plane on each side, and a face that ends in a whole plane can have very different values.", "The cut breaks 24.2 Ba–O (2.62 to 2.87 Å) bonds per nm², for the two new faces together.", "The slab's two sides end in the same planes, but their atoms may lie differently, so its energy and stress are their means, and any pair of numbers has one for each.", "The slab is bare and stoichiometric. A learned potential (PET-OMat) chose its cut and starting positions, from which r²SCAN relaxed it, with its middle held. A reconstruction may have been missed.", "The values leave out spin–orbit coupling.", "The remaining notes are on the crystal's structure and ground state.", "In our tests on compounds of Rh, Ir, Pd, Pt or Au with oxygen or a halogen, the gap in r²SCAN was typically 30 to 50% narrower than HSE06's, which may itself be too wide."], "caution": "Some of these results are doubtful; see the notes after them.", "structure": {"cell": {"a": 10.244, "c": 12.706}, "sites": [["Ba", "6a", 0, 0, 0.25], ["Ba", "18e", 0.3689, 0, 0.25], ["Pt", "6b", 0, 0, 0], ["O", "36f", 0.0217, 0.1769, 0.4057]], "relaxed_in": "r²SCAN", "starting_structure": "a measured one from the Crystallography Open Database", "slab": {"atoms": 66, "thickness_A": 15.5, "surface_cell": {"a": 7.27, "b": 10.24, "gamma": 90.0}}}, "values": {"mean_surface_energy_J_per_m2": 0.88, "ionisation_energy_eV": [1.07, 1.98], "electron_affinity_eV": [-1.14, -0.23], "ionisation_energy_hse06_eV": [1.68, 2.63], "electron_affinity_hse06_eV": [-1.71, -0.76], "mean_tensile_surface_stress_averaged_over_directions_N_per_m": 0.9, "outer_atoms_move_out_from_slab_middle_A": [{"Ba": 0.04}, {"Ba": -0.32}]}, "ground_state": {"method": "r²SCAN", "program": "dft", "energy_above_hull_meV_per_atom": 0, "magnetic_order": "none"}, "notes_on_the_results": {"notes": ["The ionisation energy lies outside the usual range, so it may be wrong.", "The slab has a gap of at most 0.7 eV, because its faces have states of their own or charge passes between them. Moments or a larger reconstruction could widen the gap and lower the energy.", "The slab's lowest empty level lies 1.7 eV below the crystal's conduction band. It isn't counted as a state of the face, since it is bound by under 0.7 eV, if at all, and so probably spreads into the vacuum.", "Another cut of this face gives 0.91 J/m²."]}, "run_times": {"this_property": ["The learned potential PET-OMat, first guess at the structure, which DFT may not use (22 atoms): 7 s on 4 vCPUs (Intel Xeon).", "The learned potential PET-OMat, screening and relaxations of candidate slabs, 3 runs (at most 128 atoms): from 2.1 min (1 face) to 8.4 min (12 faces) on 16 vCPUs (AMD EPYC), summing to 13 min.", "r²SCAN relaxation in a fixed cell (44 atoms, 6 k-points, cell with vacuum, 4 steps): 14 s on 16 vCPUs (AMD EPYC).", "r²SCAN single point (44 atoms, 6 k-points, cell with vacuum): 10 s on 16 vCPUs (AMD EPYC).", "r²SCAN single point, 2 runs (22 atoms): 10 s (30 k-points) and 27 s (84 k-points) on 4 vCPUs (AMD EPYC).", "r²SCAN relaxation in a fixed cell, 8 runs (cell with vacuum): from 16 s (66 atoms, 6 k-points, 6 steps) to 2.9 min (88 atoms, 6 k-points, 13 steps) on 16 vCPUs, summing to 11 min.", "r²SCAN single point, 14 runs: from 14 s (44 atoms, 9 k-points, cell with vacuum) to 2.9 min (66 atoms, 12 k-points, cell with vacuum) on 16 vCPUs, summing to 13 min.", "r²SCAN single point, 4 runs: from 15 s (22 atoms, 80 k-points) to 30 s (22 atoms, 30 k-points) on 4 vCPUs, summing to 89 s.", "r²SCAN single point with band energies, 4 runs (66 atoms, cell with vacuum): from 66 s (6 k-points, bands at 17 k-points) to 2.8 min (16 k-points, bands at 20 k-points) on 16 vCPUs (Intel Xeon), summing to 7.4 min.", "r²SCAN single point with band energies, 2 runs (22 atoms, bands at 1 k-point): 16 s (3×3×3 k-mesh) and 20 s (32 k-points) on 4 vCPUs (Intel Xeon).", "HSE06 single point with band energies (22 atoms, 32 k-points, bands at 2 k-points): 28 s on 16 vCPUs (AMD EPYC).", "HSE06 single point, 4 runs (44 atoms, cell with vacuum): from 1.8 min (4 k-points) to 3.6 min (6 k-points) on 16 vCPUs (Intel Xeon), summing to 10 min.", "Together these used 15 vCPU-hours.", "These runs were for 5 cuts of its faces together."]}}